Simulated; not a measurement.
{"formula": "TiGe2F8", "space_group": "C2/m", "property": "dielectric response", "method": {"name": "r²SCAN+U (U = 1.4 eV on Ti) perturbation theory for the field, and r²SCAN+U+rVV10 (U = 1.4 eV on Ti) finite displacements for the vibrations, at 0 K", "program": "dft", "known_error": "In our tests against measurements, in r²SCAN without a U, electronic permittivities under 5, in transition metals' compounds, were typically 10% off (4 crystals)."}, "notes": ["The indices and the reflectance, at normal incidence, hold well below the gap and above the vibrations, and the polarisability is by Clausius and Mossotti's relation. A single permittivity is a mean over directions, and the single index and the reflectance follow from the mean electronic permittivity. The principal indices are listed lowest first, and the birefringence is their spread.", "Tensors have x along a and y in the plane of a and b, and a Born tensor is that of the atom at its site's listed position, with a row for each direction of the field. An element's sites are numbered in the structure's order.", "The listed frequencies are harmonic, at Γ and transverse, with each degenerate set given once, and a negative one is imaginary. Stability away from Γ wasn't calculated.", "The remaining notes are on the crystal's structure and ground state.", "In our tests on five chlorides and bromides, the gap in r²SCAN with a U was up to 1.5 eV too narrow. We have tested no fluoride, whose gap may be several eV too narrow."], "values": {"static_permittivity": null, "electronic_permittivity": 3.01, "ionic_permittivity": null, "refractive_index": 1.73, "principal_refractive_indices": [1.644, 1.759, 1.794], "birefringence": 0.15, "reflectance_below_the_gap": 0.072, "electronic_polarisability_Å3_per_formula_unit": 15.0, "static_permittivity_tensor": null, "electronic_permittivity_tensor": [[3.09, 0, 0.04], [0, 3.22, 0], [0.04, 0, 2.71]], "born_charges_e": [{"site": "Ti", "mean": 5.24, "tensor": [[5.48, 0, -0.52], [0, 5.84, 0], [0.23, 0, 4.38]]}, {"site": "Ge", "mean": 3.01, "tensor": [[3.1, 0, 0.51], [0, 3.38, 0], [0.15, 0, 2.56]]}, {"site": "F1", "mean": -1.48, "tensor": [[-3.0, 0, 1.03], [0, -0.48, 0], [0.68, 0, -0.95]]}, {"site": "F2", "mean": -1.17, "tensor": [[-1.23, 0, -0.52], [0, -0.48, 0], [-0.18, 0, -1.81]]}, {"site": "F3", "mean": -1.49, "tensor": [[-0.81, -0.52, -0.38], [-0.58, -2.67, -0.9], [-0.38, -0.59, -0.99]]}], "infrared_active_frequencies_cm-1": [-66, 19, 121, 140, 144, 150, 212, 241, 268, 285, 326, 458, 496, 499, 545], "permittivity_that_each_adds": null, "other_optical_frequencies_cm-1": [38, 93, 99, 106, 146, 168, 188, 265, 267, 295, 314, 400, 416, 483, 598], "highest_polar_longitudinal_frequency_cm-1": 669}, "structure": {"cell": {"a": 9.153, "b": 7.035, "c": 5.028, "beta": 105.05}, "sites": [["Ti", "2a", 0, 0, 0], ["Ge", "4i", 0.3533, 0, 0.7223], ["F", "4i", 0.1253, 0, 0.755], ["F", "4i", 0.3906, 0, 0.1005], ["F", "8j", 0.1218, 0.188, 0.2123]], "relaxed_in": "r²SCAN+U+rVV10 (U = 1.4 eV on Ti)", "starting_structure": "a calculated one from the Alexandria database"}, "ground_state": {"method": "r²SCAN+U+rVV10", "program": "dft", "energy_above_hull_meV_per_atom": 31, "magnetic_order": "none"}, "notes_on_the_results": {"notes": ["Light that passes straight through the layers has indices of 1.758 and 1.794, which differ by 0.036.", "The static permittivity is too unsure to count as a result. A vibration at Γ is imaginary, at 66i cm⁻¹, so in r²SCAN+U+rVV10 the crystal would distort, unless zero-point motion or heat holds it. The ions' response holds only at a minimum. Moving the atoms along the vibration at 66i cm⁻¹ would lower the space group to C2. From the electrons and the real vibrations alone, the static permittivity would be 5.69 along b, and from 5.09 to 891 in the plane of a and c, with a mean of 301. That leaves out a polar vibration that came out imaginary or at zero, so a real crystal's value may be far higher for a field along that vibration's dipole.", "The lowest optical vibration's kinetic energy is 53% F and 47% Ge, and the highest one's 99% F.", "By site, the lowest vibration's kinetic energy is 48% F3 and 47% Ge.", "The structure's symmetry forbids piezoelectricity."]}, "run_times": {"this_property": ["r²SCAN+U+rVV10 finite-difference Γ-point phonons with their ground state (11 atoms, 105 k-points): 44 s on 16 vCPUs (AMD EPYC).", "r²SCAN+U DFPT permittivity and Born charges with their ground state (11 atoms, 105 k-points, further k-points of its own for the field's response): 31 s on 16 vCPUs (AMD EPYC).", "Together these used 20 vCPU-minutes."]}}